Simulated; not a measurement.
{"formula": "Ti2PtGa", "space_group": "P4/mmm", "property": "Bader charges", "method": {"name": "r²SCAN, with Bader's analysis of the density", "program": "our DFT code", "known_error": "In our tests on over 100 crystals, our DFT code's and VASP's mean charges of an element differed by 0.01 e in the median, and by about 0.3 e at most, in perchlorates, where our DFT code's match a calculation with all the electrons."}, "notes": ["A Bader charge is not an oxidation state: in a salt it's usually smaller, and in an alloy it also counts how the atoms share the space.", "Our own script averages the atoms' charges, and gives any maximum of the density on a bond between two like atoms of a non-metal or metalloid to those atoms.", "Electrons between the atoms, as in an electride, count as an atom's unless the density has a maximum there.", "The values leave out spin–orbit coupling.", "The remaining notes are on the crystal's structure and ground state.", "r²SCAN can give a metal moments that are too large, or that the real one lacks, and can choose the wrong order."], "caution": "The crystal's structure or ground state is in some doubt; see the notes after the results.", "structure": {"cell": {"a": 3.365, "c": 5.581}, "sites": [["Ti", "2g", 0, 0, 0.247], ["Pt", "1c", 0.5, 0.5, 0], ["Ga", "1d", 0.5, 0.5, 0.5]], "relaxed_in": "r²SCAN", "starting_structure": "a calculated one from the Alexandria database"}, "values": {"mean_charges_e": {"Ti": 1.26, "Pt": -1.79, "Ga": -0.72}, "mean_basin_volumes_Å3": {"Ti": 10.8, "Pt": 23.4, "Ga": 18.3}}, "ground_state": {"method": "r²SCAN", "program": "our DFT code", "energy_above_hull_meV_per_atom": 109, "magnetic_order": "antiferromagnetic"}, "notes_on_the_results": {"notes": ["The remaining notes are on the crystal's structure and ground state.", "Another structure of this formula, one from Alexandria in space group P4/mmm too but with its atoms arranged differently, lies 98 meV per atom below the crystal."]}, "run_times": {"this_property": ["Our DFT code, r²SCAN single point with Bader charges (8 atoms, 1,600 k-points, spin-polarised): 25 s on 16 vCPUs (Intel Xeon)."]}}